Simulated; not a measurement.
{"formula": "AgBr", "space_group": "Fm-3m", "property": "relaxed structure and ground state", "method": {"name": "PBEsol", "program": "VASP 6.6.1", "in_general": "The crystal is relaxed with density functional theory in VASP, a plane-wave PAW code, using PBEsol, a GGA functional, with spin. DFT starts from a learned potential's guess (PET-MAD or PET-OMat) where that lies near the starting structure, and from the starting structure too where the guess goes far. A few collinear magnetic orders are tried wherever a moment survives, and the relaxation keeps the starting symmetry unless such an order lowers it. All this is at 0 K, for perfectly ordered crystals, without zero-point energy, spin–orbit coupling, a Hubbard U or long-range dispersion forces. VASP gives the energies, forces and stresses, and our own optimiser moves the atoms and the cell, with the stress corrected for the finite cutoff."}, "structure": {"cell": {"a": 5.676}, "sites": [["Ag", "4a", 0, 0, 0], ["Br", "4b", 0.5, 0.5, 0.5]], "relaxed_in": "PBEsol", "starting_structure": "a measured one from the Crystallography Open Database", "before_relaxation": {"space_group": "Fm-3m", "cell": {"a": 5.772}, "sites": [["Ag", "4a", 0, 0, 0], ["Br", "4b", 0.5, 0.5, 0.5]]}}, "values": {"volume_Å3_per_atom": 22.86, "density_g_per_cm3": 6.82, "formation_energy_eV_per_atom": -0.269, "band_gap_eV": 0.49, "least_direct_gap_eV": 2.56, "magnetic_order": "none"}, "measured": ["Measured at an unlisted temperature: a = 5.772 Å (Hull and Keen, Physical Review B, 1999; COD 9011682). The relaxed volume is 4.9% smaller."], "notes_on_the_results": {"notes": ["Relaxed AgBr: space group Fm-3m, 2 atoms in the primitive cell, 22.86 Å³ per atom, 6.82 g/cm³", "Neighbours: Ag has 6 Br at 2.84 Å [AgBr₆ octahedron]. Br has 6 Ag at 2.84 Å.", "Formation energy: −0.269 eV per atom, from fcc Ag (space group Fm-3m) and solid Br₂ (space group Cmce).", "Magnetism: no moments. No lower state came from starting with parallel or opposed spins.", "Band gap (PBEsol): 0.49 eV, indirect, from L to Γ. The least direct gap is 2.56 eV, at Γ."]}, "run_times": {"this_calculation": ["VASP, PBEsol single point, 5 runs: from 7 s (2 atoms, 5×5×5 k-mesh, spin-polarised, light settings) to 14 s (4 atoms, 108 k-points, spin-polarised, light settings) on 16 vCPUs, summing to 45 s.", "The learned potential PET-OMat, finite-difference Hessian to precondition DFT's relaxation (2 atoms): 10 s on 4 vCPUs (AMD EPYC).", "VASP, PBEsol relaxation (2 atoms, 6×6×6 k-mesh, 4 steps): 23 s on 16 vCPUs (AMD EPYC).", "VASP, PBEsol single point with band energies (2 atoms, 432 k-points, bands at 109 k-points): 18 s on 16 vCPUs (AMD EPYC).", "Together these used 24 vCPU-minutes."]}}